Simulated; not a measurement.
{"formula": "Sr2InAlO5", "space_group": "Cmc2_1", "property": "orbital make-up of the electronic states", "method": {"name": "r²SCAN, with Löwdin's projections of the states", "program": "our DFT code", "known_error": "In our tests on 61 crystals, our DFT code and VASP agreed within 0.05 eV on a centre and 1 point on a share nine times in ten, but another choice of orbitals often changes a share by 10 to 60% of itself, and typically moves a centre by 0.1 eV, or by 0.3 for an early metal's d and 0.7 for a metal's p."}, "notes": ["Our DFT code projects the states on free atoms' orbitals, made orthogonal by Löwdin's method, and our own script averages over energy, so counts and shares are approximate.", "A shell's centre is the mean energy of the middle 80% of its filled states, over all its element's atoms, and its marks are the means around their 10% and 90% points. Its count includes its share of the bonds, so a formally empty shell has one too.", "What a shell has below the lowest energy that is counted, as in the 2s bands of N, O and F, is left out, so its count can be short.", "Energies are from the valence-band top, and states are counted down to −12 eV, or −17 for In 5s. A shell may have gaps between its marks, so its centre is a mean and needn't be a level. Weight in a distant band can pull a mark far out, and the centre too.", "The shares of the highest filled and the lowest empty state are means over any states that are degenerate with them. Those within 0.3 eV can differ, since a flatter band nearby can outweigh that state.", "The empty d shell of Sr is projected on for the shares, and not for the counts.", "The d shell of Sr is wide enough to take in part of the neighbours' states, so its weight in the filled states can be too high.", "These states are calculated without spin–orbit coupling, which would split In 5p.", "The remaining notes are on the crystal's structure and ground state.", "The gap in r²SCAN is typically 20 to 30% too narrow, by our tests."], "caution": "Some of these results are doubtful; see the notes after them.", "structure": {"cell": {"a": 3.3, "b": 14.096, "c": 10.668}, "sites": [["Sr", "4a", 0, 0.1026, 0], ["Sr", "4a", 0, 0.137, 0.3526], ["In", "4a", 0, 0.2121, 0.6424], ["Al", "4a", 0, 0.4506, 0.2368], ["O", "4a", 0, 0.043, 0.6626], ["O", "4a", 0, 0.287, 0.0092], ["O", "4a", 0, 0.3243, 0.2738], ["O", "4a", 0, 0.3596, 0.6702], ["O", "4a", 0, 0.4971, 0.8843]], "relaxed_in": "r²SCAN", "starting_structure": "a calculated one from the Alexandria database"}, "values": {"filled_shells": {"In 5s": {"electrons_per_atom": 0.6, "centre_eV": -4.4, "lower_mark_eV": -5.9, "upper_mark_eV": -2.9}, "In 5p": {"electrons_per_atom": 0.8, "centre_eV": -2.47, "lower_mark_eV": -3.7, "upper_mark_eV": -1.1}, "Al 3p": {"electrons_per_atom": 0.7, "centre_eV": -3.17, "lower_mark_eV": -4.7, "upper_mark_eV": -1.5}, "O 2p": {"electrons_per_atom": 5.2, "centre_eV": -1.55, "lower_mark_eV": -4.0, "upper_mark_eV": -0.3}}, "shares_within_0.3_eV_of_the_valence_band_top_percent": {"O 2p": 93, "Sr 4d": 3, "the rest": 3}, "shares_within_0.3_eV_of_the_conduction_band_bottom_percent": {"In 5s": 23, "O 2p": 13, "Sr 4d": 5, "Al 3p": 1, "In 5p": 1, "the rest": 58}, "shares_of_the_highest_filled_state_percent": {"O 2p": 95, "Sr 4d": 2, "the rest": 3}, "shares_of_the_lowest_empty_state_percent": {"In 5s": 22, "O 2p": 10, "Sr 4d": 4, "Al 3p": 1, "the rest": 63}}, "ground_state": {"method": "r²SCAN", "program": "our DFT code", "energy_above_hull_meV_per_atom": 66, "magnetic_order": "none"}, "notes_on_the_results": {"notes": ["The rest of the states lies in shells that aren't named, such as most elements' outer s, or in no orbital, as between the atoms. At the conduction-band bottom it is so large that the named shells are a poor description. Most metals' empty p shells aren't projected on, so their neighbours' counts and shares take in part of that weight."]}, "run_times": {"this_property": ["Our DFT code, r²SCAN single point with density of states, 2 runs (18 atoms, 192 k-points, 1,734-point k-mesh for the density of states): 95 s to 1.7 min each on 16 vCPUs (AMD EPYC).", "Of these, the runs added for the analysis of the shells (methods run: r²SCAN) used 25 vCPU-minutes.", "Of these, the runs added for the analysis of the band edges (methods run: r²SCAN) used 27 vCPU-minutes.", "A calculation may also rest on runs that weren't added for it."]}}